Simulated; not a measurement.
{"formula": "Na4Ce3SnS8", "space_group": "R-3m", "property": "plasma frequency and Fermi velocity", "method": {"name": "r²SCAN", "program": "The DFT code and BoltzTraP2 26.3.1", "known_error": "In our tests on 28 metals, its plasma frequencies missed the measured ones by 13% in the median and were mostly too high, most of all in the magnets Fe and FeSn, at 1.7 and 2.6 times the measured."}, "notes": ["BoltzTraP2 interpolated the bands from 402 irreducible k-points. The sums over the Fermi surface are at 300 K, without spin–orbit coupling, averaged over magnetic domains. The plasma frequency is Drude's, unscreened. All electrons are taken to have one mean free path λ, which isn't calculated. Correlations that make electrons heavier are left out.", "These are the figures of the magnetic order that is given, and can change much with that order.", "Where Ce's 4f states lie at the Fermi level, their correlation can make the real velocity and plasma frequency far lower.", "The remaining notes are on the crystal's structure and ground state.", "r²SCAN leaves the 4f electron of trivalent Ce at the Fermi level, which can make an insulator a metal. A partly filled 4f shell has several states in r²SCAN, and a calculation can end in one that is up to 0.1 eV per atom above the lowest.", "r²SCAN can give a metal moments that are too large, or that the real one lacks, and can choose the wrong order."], "caution": "Some of these results are doubtful; see the notes after them.", "structure": {"cell": {"a": 8.278, "c": 19.681}, "sites": [["Na", "3a", 0, 0, 0], ["Na", "9e", 0.5, 0, 0], ["Ce", "9d", 0.5, 0, 0.5], ["Sn", "3b", 0, 0, 0.5], ["S", "6c", 0, 0, 0.2451], ["S", "18h", 0.1625, 0.8375, 0.0896]], "relaxed_in": "r²SCAN", "starting_structure": "a calculated one from the Alexandria database"}, "values": {"plasma_frequency_eV": 0.27, "rms_fermi_velocity_1e5_m_per_s": 0.21, "resistivity_times_mean_free_path_1e-16_ohm_m2": 277, "lowest_plasma_frequency_eV": 0.13, "highest_plasma_frequency_eV": 0.32, "resistivity_times_mean_free_path_along_best_axis_1e-16_ohm_m2": 195, "resistivity_times_mean_free_path_along_worst_axis_1e-16_ohm_m2": null, "spin_polarisation_of_current_percent": 8}, "ground_state": {"method": "r²SCAN", "program": "dft", "energy_above_hull_meV_per_atom": 17, "magnetic_order": "ferrimagnetic", "kind_of_order_is_decided_in_this_method": false}, "notes_on_the_results": {"notes": ["The plasma frequency is 0.32 eV in the ab plane and 0.13 along c, with a root mean square of 0.27.", "The resistivity times λ is 195 × 10⁻¹⁶ Ω m² in the ab plane and 1600 along c, with a harmonic mean of 277. A product of over 999 isn't given as a value, since it is only rough, and the k-mesh's noise can make it far too low.", "The mean plasma frequency is 0.20 eV for the majority spin and 0.18 eV for the minority spin, which add in squares. In these sums the two spins have 0.95 and 0.55 states per eV and atom, with root-mean-square velocities of 0.20 and 0.24 × 10⁵ m/s. With one relaxation time, the current's spin polarisation is 8%, in favour of the majority spin.", "A plasma frequency under 0.2 eV may be mostly the k-mesh's noise.", "The remaining notes are on the crystal's structure and ground state.", "The magnetic order is undecided, since the lowest states are too close to rank with confidence.", "The magnetic order is in doubt, since the runs that ranked the orders may have filled the orbitals differently.", "The ground state's Fermi level lies less than 0.1 eV below a gap of about 0.7 eV, with 1 hole between them for every 16 atoms."]}, "run_times": {"this_property": ["r²SCAN single point with band energies, 5 runs (16 atoms, 8×8×8 k-mesh, spin-polarised): from 84 s (bands at 150 k-points) to 2.7 min (bands at 320 k-points) on 16 vCPUs (Intel Xeon), summing to 9.9 min.", "BoltzTraP2, band interpolation and Boltzmann transport, 3 runs (16 atoms, 5 bands): from 3 s (57 irreducible k-points) to 4 s (150 irreducible k-points) on 4 vCPUs (AMD EPYC), summing to 10 s.", "Together these used 2.6 vCPU-hours."]}}